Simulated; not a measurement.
{"formula": "KAcCuO3", "space_group": "C2/m", "property": "band gap", "method": {"name": "HSE06, without phonons or spin–orbit coupling, but for the values that name the coupling", "program": "dft", "known_error": "In our tests on nine magnetic oxides of copper, HSE06's gap was always wider than the measured one, by 1.4 eV on average."}, "notes": ["Whether the gap is direct is judged in the zone of the magnetic cell, which is twice as large as the crystal's primitive cell and folds its bands.", "Excitations within a partly filled d shell can absorb light far below this gap.", "That is with the moments along c, and is only an estimate, since a magnet's band edges may be other states in the two methods.", "The remaining notes are on the crystal's structure and ground state.", "r²SCAN binds monovalent Cu in oxides too weakly against divalent Cu and the metal, by about 0.1 eV for each Cu atom in our test against measurement. So it makes Cu₂O unstable against CuO and Cu, though the real one is stable.", "r²SCAN can choose the wrong magnetic order, or give one to a crystal that really has none."], "values": {"band_gap_eV": 3.16, "gap_type": "indirect", "least_direct_gap_eV": 3.3, "band_gap_with_spin_orbit_eV": 3.13, "sizes_of_the_largest_moments_within_atomic_spheres_μB": {"Cu": 0.63}}, "structure": {"cell": {"a": 13.58, "b": 4.036, "c": 7.462, "beta": 107.03}, "sites": [["K", "4i", 0.1374, 0, 0.0659], ["Cu", "4i", 0.4932, 0, 0.7235], ["Ac", "4i", 0.1512, 0, 0.5918], ["O", "4i", 0.007, 0, 0.289], ["O", "4i", 0.3439, 0, 0.6372], ["O", "4i", 0.3589, 0, 0.208]], "relaxed_in": "r²SCAN", "starting_structure": "a calculated one from the Alexandria database"}, "ground_state": {"method": "r²SCAN", "program": "dft", "energy_above_hull_meV_per_atom": 9, "band_gap_eV": 1.09, "band_gap_with_spin_orbit_eV": 1.07, "magnetic_order": "antiferromagnetic"}, "notes_on_the_results": {"notes": ["The gap with spin–orbit coupling is HSE06's, less the 0.03 eV that the coupling takes from the gap in r²SCAN on this structure."]}, "run_times": {"this_property": ["HSE06 single point with band energies (24 atoms, 12 k-points, bands at 3 k-points, spin-polarised): 56 s on 32 vCPUs (Intel Xeon)."]}}